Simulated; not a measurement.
{"formula": "LaAuGe", "space_group": "P6_3mc", "property": "surface energy and work function", "of": {"face": "(0 0 0 1)", "terminations": ["Au, with Ge at 0.26 Å beneath it as cut", "La, with Ge at 1.89 Å beneath it as cut"]}, "method": {"name": "r²SCAN on a slab", "program": "dft", "known_error": "In our r²SCAN tests, work functions were 0.2 eV too low on average and up to 0.7 (37 faces of 16 crystals), and five elements' mean surface energies within 21% of measurement; compounds' are untested."}, "notes": ["The surface stress is rough: in our test on one face of a metal, it went from 0.8 to 1.9 N/m with the mesh and the thickness.", "The cut breaks 17.2 La–Au (3.25 Å) and 17.2 La–Ge (3.42 Å) bonds per nm², for the two new faces together.", "The slab's two sides differ, so its energy and stress are their means, and any pair of numbers is in the order of the terminations.", "The slab is bare and stoichiometric. A learned potential (PET-OMat) chose its cut and starting positions, from which r²SCAN relaxed it, with its middle held. A reconstruction may have been missed, and no other thickness was tried.", "The values leave out spin–orbit coupling."], "values": {"mean_surface_energy_J_per_m2": 1.46, "work_function_eV": [5.15, 3.26], "mean_tensile_surface_stress_averaged_over_directions_N_per_m": 1.1, "outer_atoms_move_out_from_slab_middle_A": [{"Au": -0.13}, {"La": -0.11}]}, "structure": {"cell": {"a": 4.484, "c": 8.246}, "sites": [["La", "2a", 0, 0, 0], ["Au", "2b", "1/3", "2/3", 0.2392], ["Ge", "2b", "1/3", "2/3", 0.7705]], "relaxed_in": "r²SCAN", "starting_structure": "a measured one from the Crystallography Open Database", "slab": {"atoms": 12, "thickness_A": 16.5, "surface_cell": {"a": 4.48, "b": 4.48, "gamma": 120.0}}}, "ground_state": {"method": "r²SCAN", "program": "dft", "energy_above_hull_meV_per_atom": 0, "magnetic_order": "none"}, "notes_on_the_results": {"notes": ["Another cut of this face gives 1.26 J/m², as the mean of its two sides."]}, "run_times": {"this_property": ["The learned potential PET-OMat, first guess at the structure, which DFT may not use (6 atoms): 7 s on 4 vCPUs (Intel Xeon).", "The learned potential PET-OMat, screening and relaxations of candidate slabs, 3 runs (at most 112 atoms): from 24 s (1 face) to 4.3 min (13 faces) on 16 vCPUs (AMD EPYC), summing to 5.7 min.", "r²SCAN relaxation in a fixed cell (30 atoms, 36 k-points, cell with vacuum, 8 steps): 7 s on one H100 GPU.", "r²SCAN relaxation in a fixed cell, 5 runs (cell with vacuum): from 22 s (12 atoms, 81 k-points, 4 steps) to 9.6 min (60 atoms, 20 k-points, 10 steps) on 16 vCPUs, summing to 14 min.", "r²SCAN single point, 5 runs: from 39 s (6 atoms, 1,352 k-points) to 7.8 min (30 atoms, 65 k-points, cell with vacuum) on 4 vCPUs (Intel Xeon), summing to 15 min.", "r²SCAN single point, 5 runs: from 54 s (12 atoms, 728 k-points) to 2.9 min (60 atoms, 35 k-points, cell with vacuum) on 16 vCPUs, summing to 7.8 min.", "r²SCAN single point (12 atoms, 805 k-points): 6 s on one H100 GPU.", "Together these used 8.5 vCPU-hours and 14 s of an H100.", "These runs were for 6 cuts of its faces together."]}}